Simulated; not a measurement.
{"formula": "SrHfO3", "space_group": "Pnma", "property": "relaxed structure and ground state", "method": {"name": "r²SCAN", "program": "dft", "spin_orbit_shift_from": {"band gap": "r²SCAN+SOC", "formation energy": "r²SCAN+SOC"}, "in_general": "The crystal is relaxed with density functional theory in a plane-wave PAW code, using r²SCAN, a meta-GGA functional, with spin. DFT starts from a learned potential's guess (PET-MAD or PET-OMat) where that lies near the starting structure, and from the starting structure too where the guess goes far. A few collinear magnetic orders are tried wherever a moment survives, and the relaxation keeps the starting symmetry unless such an order lowers it. All this is at 0 K, for perfectly ordered crystals, without zero-point energy, spin–orbit coupling, a Hubbard U or long-range dispersion forces.", "caveats": ["In tests, the formation energies of hafnium's oxides and nitrides differed by up to 0.07 eV per atom between programs that used the same functional."]}, "values": {"volume_Å3_per_atom": 13.65, "density_g_per_cm3": 7.64, "formation_energy_eV_per_atom": -3.652, "cohesive_energy_eV_per_atom": 6.99, "band_gap_eV": 4.78, "least_direct_gap_eV": 4.78, "formation_energy_with_spin_orbit_eV_per_atom": -3.65, "band_gap_with_spin_orbit_eV": 4.67, "magnetic_order": "none"}, "structure": {"cell": {"a": 5.798, "b": 8.164, "c": 5.768}, "sites": [["Sr", "4c", 0.0264, 0.25, 0.4943], ["Hf", "4a", 0, 0, 0], ["O", "4c", 0.4849, 0.25, 0.5694], ["O", "8d", 0.2176, 0.5365, 0.7175]], "relaxed_in": "r²SCAN", "starting_structure": "a calculated one from the Materials Project", "before_relaxation": {"space_group": "Pnma", "cell": {"a": 5.777, "b": 8.141, "c": 5.761}, "sites": [["Sr", "4c", 0.0244, 0.25, 0.4948], ["Hf", "4a", 0, 0, 0], ["O", "4c", 0.4866, 0.25, 0.5663], ["O", "8d", 0.2193, 0.5348, 0.7193]]}}, "notes_on_the_results": {"notes": ["Relaxed SrHfO₃: space group Pnma, 20 atoms in the primitive cell, 13.65 Å³ per atom, 7.64 g/cm³", "Neighbours: Sr has 10 O at 2.53 to 3.26 Å [2 more O at 3.38 Å]. Hf has 6 O at 2.08 Å [HfO₆ octahedron]. O1 has 2 Hf at 2.08 Å (157° apart) and 4 Sr (2 at 2.53 to 2.69 and 2 at 3.17 to 3.26 Å). O2 has 2 Hf at 2.08 Å (158° apart) and 3 Sr (1 at 2.56, 1 at 2.79 and 1 at 2.89 Å). The shortest Sr–Hf distance is 3.42 Å.", "Formation energy: −3.652 eV per atom, from fcc Sr (space group Fm-3m, ferromagnetic in r²SCAN, unlike the real metal; the moments lower it by about 8 meV per atom), hcp Hf (space group P6_3/mmc) and O₂ molecules.", "Magnetism: no moments survive from a start with parallel spins.", "Band gap (r²SCAN): 4.78 eV, direct, at Γ.", "Band gap in r²SCAN, with spin–orbit coupling: 4.67 eV, against 4.78 eV without it. With it the gap is direct, or nearly so.", "In r²SCAN the coupling raises the formation energy by 0.002 eV per atom, to −3.650."]}, "run_times": {"this_calculation": ["r²SCAN single point, 3 runs (20 atoms): from 13 s (36 k-points, spin-polarised) to 25 s (24 k-points) on 4 vCPUs, summing to 54 s.", "r²SCAN relaxation (20 atoms, 36 k-points, 4 steps): 44 s on 4 vCPUs (Intel Xeon).", "r²SCAN single point with band energies (20 atoms, 36 k-points, bands at 72 k-points): 18 s on 16 vCPUs (AMD EPYC).", "r²SCAN single point with band energies (20 atoms, 36 k-points, bands at 15 k-points): 10 s on 4 vCPUs (AMD EPYC).", "r²SCAN+SOC single point with band energies, 2 runs (20 atoms, 24 k-points): 12 s (with a search for the band edges over many further k-points) and 22 s (bands at 12 k-points) on 16 vCPUs (AMD EPYC).", "Together these used 21 vCPU-minutes."]}}